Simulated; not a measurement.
{"formula": "Zr2ON2", "space_group": "P1", "property": "orbital make-up of the electronic states", "method": {"name": "r²SCAN, with Löwdin's projections of the states", "program": "our DFT code", "known_error": "In our tests on 61 crystals, our DFT code and VASP agreed within 0.05 eV on a centre and 1 point on a share nine times in ten, but another choice of orbitals often changes a share by 10 to 60% of itself, and typically moves a centre by 0.1 eV, or by 0.3 for an early metal's d and 0.7 for a metal's p."}, "notes": ["Our DFT code projects the states on free atoms' orbitals, made orthogonal by Löwdin's method, and our own script averages over energy, so counts and shares are approximate.", "A shell's centre is the mean energy of the middle 80% of its filled states, over all its element's atoms, and its marks are the means around their 10% and 90% points. Its count includes its share of the bonds, so a formally empty shell has one too.", "What a shell has below the lowest energy that is counted, as in the 2s bands of N, O and F, is left out, so its count can be short.", "Energies are from the valence-band top, and states are counted down to −12 eV. A shell may have gaps between its marks, so its centre is a mean and needn't be a level. Weight in a distant band can pull a mark far out, and the centre too.", "The shares of the highest filled and the lowest empty state are means over any states that are degenerate with them. Those within 0.3 eV can differ, since a flatter band nearby can outweigh that state.", "The rest of the states lies in shells that aren't named, such as most elements' outer s, or in no orbital, as between the atoms. Most metals' empty p shells aren't projected on, so their neighbours' counts and shares take in part of that weight.", "The remaining notes are on the crystal's structure and ground state.", "The gap in r²SCAN is typically 20 to 30% too narrow, by our tests."], "structure": {"cell": {"a": 8.774, "b": 8.79, "c": 8.79, "alpha": 109.49, "beta": 109.56, "gamma": 109.32}, "sites": [["Zr", "1a", 0, 0, 0], ["Zr", "1a", 0.0025, 0.5022, 0.5137], ["Zr", "1a", 0.0417, 0.324, 0.8], ["Zr", "1a", 0.2159, 0.0271, 0.7511], ["Zr", "1a", 0.2484, 0.782, 0.0385], ["Zr", "1a", 0.258, 0.2833, 0.5302], ["Zr", "1a", 0.2815, 0.5247, 0.3217], ["Zr", "1a", 0.4671, 0.2354, 0.2854], ["Zr", "1a", 0.4917, 0.0663, 0.5678], ["Zr", "1a", 0.5105, 0.5718, 0.0826], ["Zr", "1a", 0.5362, 0.8156, 0.787], ["Zr", "1a", 0.7202, 0.0344, 0.2576], ["Zr", "1a", 0.7394, 0.2707, 0.0391], ["Zr", "1a", 0.7659, 0.7898, 0.5506], ["Zr", "1a", 0.7795, 0.5301, 0.8198], ["Zr", "1a", 0.9617, 0.7491, 0.2928], ["O", "1a", 0.025, 0.5202, 0.2633], ["O", "1a", 0.0266, 0.7916, 0.0854], ["O", "1a", 0.2931, 0.3166, 0.8093], ["O", "1a", 0.4776, 0.7675, 0.9932], ["O", "1a", 0.512, 0.8105, 0.5264], ["O", "1a", 0.5237, 0.5113, 0.3015], ["O", "1a", 0.7878, 0.2691, 0.8032], ["O", "1a", 0.9792, 0.2338, 0.5079], ["N", "1a", 0.0085, 0.5496, 0.7669], ["N", "1a", 0.2084, 0.2526, 0.2672], ["N", "1a", 0.2145, 0.0091, 0.4888], ["N", "1a", 0.2411, 0.5403, 0.0731], ["N", "1a", 0.2613, 0.0147, 0.0034], ["N", "1a", 0.2824, 0.5548, 0.5858], ["N", "1a", 0.4814, 0.0418, 0.8083], ["N", "1a", 0.4887, 0.0023, 0.3095], ["N", "1a", 0.523, 0.3221, 0.574], ["N", "1a", 0.7036, 0.5069, 0.0255], ["N", "1a", 0.7208, 0.2982, 0.2812], ["N", "1a", 0.7411, 0.7366, 0.7665], ["N", "1a", 0.7591, 0.8243, 0.3109], ["N", "1a", 0.7945, 0.0529, 0.0545], ["N", "1a", 0.9764, 0.0554, 0.7761], ["N", "1a", 0.9903, 0.7478, 0.5482]], "relaxed_in": "r²SCAN", "starting_structure": "a calculated one from the Materials Project"}, "values": {"filled_shells": {"Zr 4d": {"electrons_per_atom": 1.9, "centre_eV": -3.13, "lower_mark_eV": -4.8, "upper_mark_eV": -1.2}, "O 2p": {"electrons_per_atom": 4.9, "centre_eV": -3.91, "lower_mark_eV": -5.0, "upper_mark_eV": -1.6}, "N 2p": {"electrons_per_atom": 4.2, "centre_eV": -2.03, "lower_mark_eV": -3.9, "upper_mark_eV": -0.5}}, "shares_within_0.3_eV_of_the_valence_band_top_percent": {"N 2p": 81, "Zr 4d": 9, "O 2p": 6, "the rest": 4}, "shares_within_0.3_eV_of_the_conduction_band_bottom_percent": {"Zr 4d": 90, "N 2p": 6, "O 2p": 2, "the rest": 2}, "shares_of_the_highest_filled_state_percent": {"N 2p": 83, "Zr 4d": 9, "O 2p": 5, "the rest": 4}, "shares_of_the_lowest_empty_state_percent": {"Zr 4d": 92, "N 2p": 5, "O 2p": 2, "the rest": 1}}, "ground_state": {"method": "r²SCAN", "program": "our DFT code", "energy_above_hull_meV_per_atom": 0, "magnetic_order": "none"}, "run_times": {"this_property": ["Our DFT code, r²SCAN single point with density of states (40 atoms, 4×4×4 k-mesh, 8×8×8 k-mesh for the density of states): 11 min on 16 vCPUs (AMD EPYC)."]}}